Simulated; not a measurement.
{"formula": "MgTaNi4", "space_group": "F-43m", "property": "Bader charges", "method": {"name": "r²SCAN, with Bader's analysis of the density", "program": "our DFT code", "known_error": "In our tests on over 100 crystals, our DFT code's and VASP's mean charges of an element differed by 0.01 e in the median, and by about 0.3 e at most, in perchlorates, where our DFT code's match a calculation with all the electrons."}, "notes": ["A Bader charge is not an oxidation state: in a salt it's usually smaller, and in an alloy it also counts how the atoms share the space.", "Our own script averages the atoms' charges, and gives any maximum of the density on a bond between two like atoms of a non-metal or metalloid to those atoms.", "Electrons between the atoms, as in an electride, count as an atom's unless the density has a maximum there.", "The values leave out spin–orbit coupling."], "values": {"mean_charges_e": {"Mg": 1.59, "Ta": 1.0, "Ni": -0.65}, "mean_basin_volumes_Å3": {"Mg": 5.1, "Ta": 16.1, "Ni": 13.4}}, "structure": {"cell": {"a": 6.691}, "sites": [["Mg", "4a", 0, 0, 0], ["Ta", "4c", 0.25, 0.25, 0.25], ["Ni", "16e", 0.6251, 0.6251, 0.6251]], "relaxed_in": "r²SCAN", "starting_structure": "a calculated one from the Alexandria database"}, "ground_state": {"method": "r²SCAN", "program": "our DFT code", "energy_above_hull_meV_per_atom": 77, "magnetic_order": "none"}, "run_times": {"this_property": ["Our DFT code, r²SCAN single point with Bader charges (6 atoms, 11×11×11 k-mesh): 9 s on 4 vCPUs (AMD EPYC)."]}}